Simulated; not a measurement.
{"formula": "Ag5In", "space_group": "C2/m", "property": "electric field gradients and quadrupole couplings", "method": {"name": "r²SCAN", "program": "dft", "known_error": "In our tests on 74 crystals, 83 quadrupole couplings of various elements lay typically 10% from the measured ones, and within 25% four times in five, though small ones can be far off."}, "notes": ["The gradients are for atoms at rest. Vzz is the tensor's principal value of largest size. A coupling is the size of eQVzz/h, for the isotope's tabulated quadrupole moment Q (Stone, IAEA, INDC(NDS)-0833, 2021). A site's number counts its element's sites in the structure's order.", "Spin–orbit coupling is left out, which can move the gradients at and beside In. In our tests it moved some heavy elements' by next to nothing, and Bi's in Bi₂Se₃ by over half."], "caution": "Some of these results are doubtful; see the notes after them.", "structure": {"cell": {"a": 5.077, "b": 8.842, "c": 5.091, "beta": 109.24}, "sites": [["Ag", "2a", 0, 0, 0], ["Ag", "4g", 0, 0.3322, 0], ["Ag", "4h", 0, 0.1665, 0.5], ["In", "2d", 0, 0.5, 0.5]], "relaxed_in": "r²SCAN", "starting_structure": "a calculated one from the Alexandria database"}, "values": {"sites": {"Ag1": {"Vzz_1e21_V_per_m2": 0.92, "asymmetry": 0.36}, "Ag2": {"Vzz_1e21_V_per_m2": -0.4, "asymmetry": 0.86}, "Ag3": {"Vzz_1e21_V_per_m2": null}, "In": {"Vzz_1e21_V_per_m2": -0.61, "asymmetry": 0.99, "isotope": "115In", "quadrupole_coupling_size_MHz": 11.4, "highest_NQR_line_MHz": 1.73}}}, "ground_state": {"method": "r²SCAN", "program": "dft", "energy_above_hull_meV_per_atom": 0, "magnetic_order": "none"}, "notes_on_the_results": {"notes": ["In 10²¹ V/m², Vzz comes out as −0.38 (asymmetry 0.03) at Ag3. That isn't given as a value, since it changes much with the k-points.", "At In, a coarser mesh of k-points changes the gradient by 23%.", "By Löwdin's projections, In's p orbital along the axis of Vzz holds 0.96 electrons, and the two across it 0.95 each on average. These counts move charge from anions to cations, so they compare only between sites with like neighbours, and to about 0.03 electron. In our tests an imbalance of under 0.2 electron followed the gradient poorly.", "At Ag1 and Ag2, a coarser mesh of k-points may change the gradient by up to a quarter, or by 0.04 × 10²¹ V/m² where it is small.", "Where the asymmetry is near 1, Vzz's sign and axis say little."]}, "run_times": {"this_property": ["r²SCAN single point with electric field gradients, 2 runs (6 atoms): 16 s (2,028 k-points) and 29 s (16×16×16 k-mesh) on 16 vCPUs (AMD EPYC).", "r²SCAN single point (6 atoms, 768 k-points): 18 s on 16 vCPUs (AMD EPYC).", "Together these used 17 vCPU-minutes."]}}